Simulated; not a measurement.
{"formula": "CoV2O6", "space_group": "C2/c", "property": "Bader charges", "method": {"name": "r²SCAN+U (U = 2.3 eV on Co and 1 eV on V), with Bader's analysis of the density", "program": "our DFT code", "known_error": "In our tests on over 100 crystals, our DFT code's and VASP's mean charges of an element differed by 0.01 e in the median, and by about 0.3 e at most, in perchlorates, where our DFT code's match a calculation with all the electrons."}, "notes": ["Sites are numbered by element in the order of the structure's list, and are given only where an element's atoms differ by 0.05 e or more.", "A Bader charge is not an oxidation state: in a salt it's usually smaller, and in an alloy it also counts how the atoms share the space.", "Our own script averages the atoms' charges, and gives any maximum of the density on a bond between two like atoms of a non-metal or metalloid to those atoms.", "The remaining notes are on the crystal's structure and ground state.", "In our tests on oxides, the gap in r²SCAN with a U missed measured ones by 0.5 eV on average, and was about as often too wide as too narrow.", "r²SCAN+U can choose the wrong magnetic order, or give one to a crystal that really has none."], "caution": "The crystal's structure or ground state is in some doubt; see the notes after the results.", "structure": {"cell": {"a": 9.936, "b": 8.926, "c": 5.78, "beta": 110.71}, "sites": [["Co", "4e", 0, 0.0868, 0.25], ["V", "8f", 0.2048, 0.4084, 0.2406], ["O", "8f", 0.1143, 0.0819, 0.6432], ["O", "8f", 0.1404, 0.4919, 0.9448], ["O", "8f", 0.148, 0.2338, 0.2215]], "relaxed_in": "r²SCAN+U (U = 2.3 eV on Co and 1 eV on V)", "starting_structure": "a calculated one from the Alexandria database"}, "values": {"mean_charges_e": {"Co": 1.52, "V": 2.31, "O": -1.02}, "charges_of_unlike_sites_e": {"O1": -1.04, "O2": -1.05, "O3": -0.99}, "mean_basin_volumes_Å3": {"Co": 9.2, "V": 7.4, "O": 15.7}}, "ground_state": {"method": "r²SCAN+U", "program": "our DFT code", "energy_above_hull_meV_per_atom": 0, "magnetic_order": "ferromagnetic", "kind_of_order_is_decided_in_this_method": false}, "notes_on_the_results": {"notes": ["The remaining notes are on the crystal's structure and ground state.", "The magnetic order is undecided, since the lowest states are too close to rank with confidence.", "The gap depends on the order: in r²SCAN+U and on the same k-points, another state, with opposed spins and no net moment, has a gap that is 0.07 eV wider."]}, "run_times": {"this_property": ["Our DFT code, r²SCAN+U single point with Bader charges (18 atoms, 224 k-points, spin-polarised): 46 s on 16 vCPUs (AMD EPYC)."]}}